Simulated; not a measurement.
{"kind": "a ferroelectric domain wall's energy and its barrier to moving", "material": "Hf₀.₅Zr₀.₅O₂ (ordered, in planes that alternate along c)", "phase": "the polar orthorhombic phase (Pca2₁), with its long axis a, its polar and spacer layers of oxygen stacked along b, and its polar axis c. Its non-polar parent is taken as the cubic fluorite", "condition": "a bulk crystal strained across its polar axis, by −1% in both directions, with c relaxed, as in a film", "wall": "180° wall on (010), with the tetragonal pattern kept and the polar layers in register", "domains": "B is A under the operation (−a,b,−c) about a cation's site of the cubic fluorite. The tetragonal pattern is the oxygen columns' alternating shift along a.", "route": "As the wall moves, each oxygen stays within its own tetrahedron of cations.", "method": "Plane-wave PAW DFT at 0 K, with no applied field and no zero-point energy, in our DFT code, whose builds are named with the runs below. The main method is r²SCAN+rVV10, on whose forces the structures were relaxed. The periodic cell has 132 sites and two walls, and is 55 Å long. Its first two vectors are the single domain's, and its third was free, under that domain's own stress, so that the energies are enthalpies. The two domains were joined at a plane and relaxed, from 1 start. The learned potential PET-MAD then relaxed 15 shaken or shifted copies of one wall, and DFT tried 1 of the other forms that it found. The step is a climbing elastic band of 7 images, on which one wall moves by 4.99 Å to its next like place, everywhere at once. PET-MAD relaxed 4 starting paths, and DFT 1 of them, with steps that the potential proposed. For those starts and steps, a rough term for long-range electric fields was added to the potential. All that was done again in r²SCAN and PBEsol, each from its own relaxed crystal. The values in LDA and HSE06 are single points on the main method's structures, stretched to each one's own lattice, which tend to agree better than separate relaxations would. At this wall the LDA can favour the form halfway through a step, where it usually has no point. So its barriers, which count from a band's ends, can lie far under its highest climbs, as they did by 21 to 69% in three alloys that are rich in Zr. Our DFT code's energies are on a 4×4×1 k-mesh through Γ, where the relaxations had it shifted, at a cutoff of 540 eV (510 in HSE06). Its search for lower electronic states was on for each of those points, which were closed shells, without spin. A real wall moves far more easily, by small nuclei and with the help of heat.", "numerical_checks": "In a few early wurtzites and PbTiO₃, VASP's wall energies and barriers on the same structures lay within 3% of these. In 19 walls a search three times as wide changed no energy by over 0.1%, and lowered no barrier by over 3.4 mJ/m² (7%). In short cells of 17 wurtzites and PbTiO₃ the RPA's wall energies lay 3 to 14% over r²SCAN's, and its barriers within 9%. In AgI, CuI and CuBr its energies were 25 to 290% higher, and its barriers up to 41%. In nine fluorites its energies lay within 3%, but for the Pbca wall's, which were about 10 mJ/m² (35 to 71%) lower, and its barriers were up to 54% higher. In longer cells GaN's values moved by under 1%, and the energy and barrier of PbTiO₃'s 90° wall by 1.5 and 11%.", "series": ["The 180° wall on (010), with the tetragonal pattern kept and the polar layers in register, moving so that each oxygen stays within its own tetrahedron of cations, in bulk Hf₀.₅Zr₀.₅O₂ (ordered, in planes that alternate along c) that is strained across its polar axis, changing the biaxial strain"], "lab_check": "No measured wall energy, barrier or binding energy was found for HfO₂ or ZrO₂, so these values are unchecked. Of the first twelve 180° walls calculated in Hf₀.₅Zr₀.₅O₂, the main method's lowest is the one that is locally Pbca, which is the one that has been imaged (PMC8814215). That is a weak test, since earlier calculations agree. A preprint's line scans find more La at two of HfO₂'s walls than in the domains (arXiv:2603.15041), and our mark, set beforehand, was that La paired with a vacancy binds by over 0.05 eV at more than half of the walls. It does so at four of the six that were calculated, one of them by only 0.07 eV, and the other two give no binding, since the vacancy hops. That too is weak, as it tests only a sign, and our rule for telling a hop was settled after those runs.", "wall_energy_mJ_per_m2": {"r²SCAN+rVV10": 410.1, "r²SCAN": 380.7, "PBEsol": 388.6, "LDA": 425.9, "HSE06": 372.3}, "barrier_to_one_step_mJ_per_m2": {"r²SCAN+rVV10": 29.5, "r²SCAN": 35.4, "PBEsol": 24.4, "LDA": 8.6, "HSE06": 27.3}, "agreement": "The methods agree on the sign of the wall's energy, and span 13% of the largest value. The methods agree on the sign of the barrier, and span 76% of the largest value.", "frame": "The wall lies in the xy plane, with the domain A above it and B below, and a step moves it upwards, so that B grows. From the non-polar parent, A's cations are shifted against its anions towards +x, and B's towards −x, and at a 90° wall both towards +z as well. A row is a line of atoms along x.", "in_r²SCAN+rVV10": {"single_domain": {"lattice_Å": {"a": 5.198, "b": 4.989, "c": 5.096}, "tensile_stress_GPa": {"a": -5.0, "b": -4.9, "c": 0.0}, "change_of_polarisation_as_the_wall_passes_by_Berry_phases_µC_per_cm2": 114.2}, "expansion_across_the_wall_pm": 9, "offset_of_A's_cation_lattice_from_B's_along_x_and_y_pm": [4, -5], "rows_across_the_wall": {"columns": "element, height above the wall (Å), shift along x (Å) from the middle of its four cations in the cubic parent", "rows": ["O -7.5 0.569", "O -7.5 0.578", "O -5.0 0.013", "O -5.0 0.011", "O -2.5 0.401", "O -2.5 0.499", "O 0.0 -0.001", "O 0.0 0.000", "O 2.5 -0.403", "O 2.5 -0.500", "O 5.0 -0.012", "O 5.0 -0.011", "O 7.5 -0.569", "O 7.5 -0.578"]}, "bonds_and_charges": {"about": "An ion's neighbours are the counter-ions within 1.27 times the mean of its three shortest bonds.", "in_a_domain": {"O": {"least_and_most_Bader_charge": [-1.36, -1.34]}, "Hf": {"ions_by_number_of_neighbours": {"7": 2}, "shortest_mean_longest_bond_Å": [2.022, 2.135, 2.218], "least_and_most_Bader_charge": [2.73, 2.73]}, "Zr": {"ions_by_number_of_neighbours": {"7": 2}, "shortest_mean_longest_bond_Å": [2.023, 2.15, 2.232], "least_and_most_Bader_charge": [2.69, 2.69]}}, "within_2.9_Å_of_the_wall": {"O": {"least_and_most_Bader_charge": [-1.38, -1.33]}, "Hf": {"ions_by_number_of_neighbours": {"7": 2}, "shortest_mean_longest_bond_Å": [2.024, 2.147, 2.327], "least_and_most_Bader_charge": [2.73, 2.73]}, "Zr": {"ions_by_number_of_neighbours": {"7": 2}, "shortest_mean_longest_bond_Å": [2.016, 2.172, 2.394], "least_and_most_Bader_charge": [2.69, 2.69]}}, "the_same_at_the_top_of_the_step": {"Hf": {"ions_by_number_of_neighbours": {"7": 2, "8": 1}, "shortest_mean_longest_bond_Å": [2.016, 2.175, 2.6], "least_and_most_Bader_charge": [2.73, 2.74]}, "Zr": {"ions_by_number_of_neighbours": {"7": 2, "8": 1}, "shortest_mean_longest_bond_Å": [1.996, 2.189, 2.494], "least_and_most_Bader_charge": [2.69, 2.7]}, "O": {"least_and_most_Bader_charge": [-1.37, -1.33]}}}, "step": {"wall's_area_in_the_cell_Å2": 26.5, "images'_energies_meV": [0, 28, 49, 36, 23, 48, 43, 20, 0], "share_of_the_step's_dipole_by_formal_charges": [0.0, 0.13, 0.27, 0.39, 0.54, 0.71, 0.79, 0.89, 1.0], "furthest_move": "O, by 1.15 Å", "order": "The cell's 2 moving rows go together.", "field_that_would_tilt_every_image_below_the_start_to_first_order_MV_per_cm": 2.3}}, "in_r²SCAN": {"lattice_Å": {"a": 5.213, "b": 5.0, "c": 5.11}, "tensile_stress_GPa": {"a": -4.8, "b": -4.8, "c": 0.0}, "change_of_polarisation_as_the_wall_passes_by_Berry_phases_µC_per_cm2": 110.7}, "in_PBEsol": {"lattice_Å": {"a": 5.19, "b": 4.983, "c": 5.09}, "tensile_stress_GPa": {"a": -4.8, "b": -4.7, "c": 0.0}, "change_of_polarisation_as_the_wall_passes_by_Berry_phases_µC_per_cm2": 115.0}, "band_edges": {"about": "On the k-mesh, with the potentials lined up in the middles of the domains.", "r²SCAN+rVV10": {"gap_of_a_single_domain_eV": 4.527, "gap_of_the_cell_with_walls_eV": 4.441, "shifts_of_its_valence_and_conduction_edges_eV": [0.1, 0.02]}, "HSE06": {"gap_of_a_single_domain_eV": 5.645, "gap_of_the_cell_with_walls_eV": 5.548, "shifts_of_its_valence_and_conduction_edges_eV": [0.12, 0.02]}}, "structure_in_r²SCAN+rVV10": {"about": "The atoms within 5.5 Å of the plane where the domains were joined, in Å.", "cell": [[5.096, 0.0, 0.0], [0.0, 5.198, 0.0], [-0.001, 0.001, 55.06]], "atoms": ["O 1.258 1.241 -5.213", "O 3.823 1.418 -5.211", "O 1.256 3.829 -4.833", "O 3.820 4.031 -4.836", "Hf -0.030 2.482 -3.867", "Zr 2.519 0.174 -3.849", "O 1.692 1.898 -2.813", "O 4.242 0.838 -2.765", "O 1.789 4.534 -2.205", "O 4.340 3.401 -2.244", "Hf 0.045 -0.064 -1.193", "Zr 2.631 2.690 -1.215", "O 1.260 1.158 0.012", "O 3.828 1.445 -0.003", "O 1.263 3.668 -0.013", "O 3.828 4.134 0.021", "Hf -0.051 2.667 1.200", "Zr 2.459 -0.088 1.222", "O 0.848 1.766 2.774", "O 3.398 0.704 2.822", "O 0.750 4.401 2.252", "O 3.300 3.267 2.213", "Hf 0.025 0.121 3.874", "Zr 2.571 2.428 3.856", "O 1.269 1.185 5.219", "O 3.834 1.361 5.221", "O 1.271 3.771 4.844", "O 3.835 3.972 4.840"]}, "run_times": ["r²SCAN+rVV10 relaxation of the unit cell in our DFT code, with starts or steps proposed by the learned potential PET-MAD, and its Berry phases, 2 runs (12 atoms): 55 to 88 s each on 8 vCPUs (AMD EPYC).", "r²SCAN+rVV10 relaxations and elastic bands of a clean wall in our DFT code, with starts or steps proposed by the learned potential PET-MAD and a rough term for long-range fields (132 atoms): 3,938 s on 16 vCPUs (AMD EPYC).", "r²SCAN+rVV10 single points in our DFT code, with a search for lower electronic states (132 atoms): 1,140 s on 16 vCPUs (AMD EPYC).", "LDA relaxation of the unit cell in our DFT code, with starts or steps proposed by the learned potential PET-MAD, and its Berry phases, 2 runs (12 atoms): 55 to 106 s each on 8 vCPUs (AMD EPYC).", "LDA single points in our DFT code, with a search for lower electronic states (132 atoms): 299 s on 16 vCPUs (AMD EPYC).", "HSE06 relaxation of the unit cell in our DFT code, with starts or steps proposed by the learned potential PET-MAD, 2 runs (12 atoms): 60 to 95 s each on 8 vCPUs (AMD EPYC).", "HSE06 single points in our DFT code, with a search for lower electronic states (132 atoms): 144 s on one H200.", "r²SCAN relaxation of the unit cell in our DFT code, with starts or steps proposed by the learned potential PET-MAD, and its Berry phases, 2 runs (12 atoms): 61 to 98 s each on 8 vCPUs (AMD EPYC).", "r²SCAN relaxations and elastic bands of a clean wall in our DFT code, with starts or steps proposed by the learned potential PET-MAD and a rough term for long-range fields (132 atoms): 3,831 s on 16 vCPUs (AMD EPYC).", "r²SCAN single points in our DFT code, with a search for lower electronic states (132 atoms): 1,065 s on 16 vCPUs (AMD EPYC).", "PBEsol relaxation of the unit cell in our DFT code, with starts or steps proposed by the learned potential PET-MAD, and its Berry phases, 2 runs (12 atoms): 62 to 103 s each on 8 vCPUs (AMD EPYC).", "PBEsol relaxations and elastic bands of a clean wall in our DFT code, with starts or steps proposed by the learned potential PET-MAD and a rough term for long-range fields (132 atoms): 3,807 s on 16 vCPUs (AMD EPYC).", "PBEsol single points in our DFT code, with a search for lower electronic states (132 atoms): 325 s on 16 vCPUs (AMD EPYC)."]}